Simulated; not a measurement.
{"formula": "TcSeS", "space_group": "F-43m", "property": "relaxed structure and formation energy", "method": {"name": "r²SCAN", "program": "dft", "known_error": "On compounds other than oxides and halides in our tests, it missed measured formation enthalpies by 0.06 eV per atom and volumes by 1.6% on average. Its competing phases and elements may have used any of our builds. Put on one zero, their energies agreed within 0.13 meV per atom in nine of ten, but about one magnetic run in fifty ended in another state."}, "notes": ["A learned potential took the relaxation's first steps, and DFT finished it. No distortion of lower symmetry was looked for, except any that an order of spins or orbitals brings, so the crystal may be unstable against one.", "The hull is built from a list of measured and predicted phases of these elements, in the same method. Most of those were relaxed by a learned potential and then loosely by DFT, which in a few left the potential's cell as it was.", "In our tests the cohesive energies of 22 transition metals missed by 0.4 eV per atom on average, and a compound carries its elements' errors in proportion.", "The density takes Tc's mass number as 98.", "The formation energy is relative to hcp Tc, trigonal Se and orthorhombic S₈.", "Technetium has no stable isotope, so this crystal is radioactive."], "caution": "Some of these results are doubtful; see the notes after them.", "values": {"formation_energy_eV_per_atom": -0.677, "energy_above_hull_meV_per_atom": 0, "cohesive_energy_eV_per_atom": 4.59, "band_gap_eV": 0.25, "gap_is_direct": false, "least_direct_gap_eV": 0.61, "density_g_per_cm3": 6.1, "volume_Å3_per_atom": 18.96, "magnetic_order": "none", "dimensions_of_bonding": 3, "is_polar": false, "nearest_neighbours_Å": {"Tc–S": 2.3, "Tc–Se": 2.63}, "neighbours": {"Tc": "3 S at 2.30 Å, 3 Se at 2.63 Å and 3 Tc at 2.78 Å [TcS₃Se₃ octahedron, angles 77 to 104°]", "Se": "3 Tc at 2.63 Å", "S": "3 Tc at 2.30 Å"}, "lowest_mixture_of_other_formulas": [{"formula": "Tc2SeS3", "space_group": "P-1", "share_of_atoms": 0.5, "formation_energy_eV_per_atom": -0.706, "structure_is_by_analogy": true}, {"formula": "Tc2Se3S", "space_group": "P-1", "share_of_atoms": 0.5, "formation_energy_eV_per_atom": -0.643, "structure_is_from": "OQMD"}], "energy_above_that_mixture_meV_per_atom": -3}, "structure": {"cell": {"a": 9.691}, "sites": [["Tc", "16e", 0.1016, 0.1016, 0.1016], ["Se", "16e", 0.3699, 0.3699, 0.3699], ["S", "16e", 0.8678, 0.8678, 0.8678]], "relaxed_in": "r²SCAN", "before_relaxation": {"source": "a guess, made by putting other elements into another crystal's structure, and relaxing or resizing it with learned potentials", "space_group": "F-43m", "cell": {"a": 9.706}, "sites": [["Tc", "16e", 0.1017, 0.1017, 0.1017], ["Se", "16e", 0.369, 0.369, 0.369], ["S", "16e", 0.8677, 0.8677, 0.8677]]}}, "notes_on_the_results": {"notes": ["With a gap as narrow as this crystal's, r²SCAN can put the wrong valley lowest, as it does in Ge.", "Through its 3 Se and 3 S, Tc shares edges with 6 Tc.", "Another structure of this formula, one from OQMD in space group P-1, is level with the crystal, and its volume is about 8% larger.", "The relaxed crystal is itself among the listed phases, one built by analogy with a form of ReTeS.", "No moments survive from a start with parallel spins.", "The band gap is indirect, from Γ to X. The least direct gap lies at Γ.", "In r²SCAN, a gap as narrow as this crystal's is often half the real one, or less."]}, "run_times": {"relaxation_and_ground_state": ["The learned potential PET-MAD, first guess at the structure, which DFT may not use (12 atoms): 11 s on 4 vCPUs (AMD EPYC).", "r²SCAN single point, 4 runs (12 atoms): from 6 s (4×4×4 k-mesh, light settings) to 22 s (4×4×4 k-mesh, spin-polarised, light settings) on 4 vCPUs (Intel Xeon), summing to 56 s.", "r²SCAN relaxation (12 atoms, 5×5×5 k-mesh, 5 steps): 17 s on 4 vCPUs (Intel Xeon).", "r²SCAN single point with band energies, 2 runs (12 atoms, 5×5×5 k-mesh): 10 s (bands at 5 k-points) and 38 s (bands at 29 k-points) on 4 vCPUs (Intel Xeon).", "Together these used 8.8 vCPU-minutes."]}}